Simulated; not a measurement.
{"molecule": "TiMe4", "what": "The cross section and rate for the ionisation of tetramethyltitanium by electrons, with its polarisability, in the gas", "formula": "C4H12Ti", "ligands": {"Me": "methyl"}, "about": "Each species is calculated as one molecule in vacuum, in its lowest form found. Molecules are chosen to fill series, and some have never been made.", "series": ["The ions of MMe4, in the gas", "The ions of TiX4, in the gas", "The ions of TiCp₄₋ₙMeₙ, in the gas", "The ions of TiMeₙ, in the gas", "The ions of TiMe₄₋ₙFₙ, in the gas", "The ions of TiMe₄₋ₙClₙ, in the gas"], "method": {"structure": "The lowest form found of the neutral, a singlet, from starts that the learned potential OrbMol-v2 proposed. It was relaxed in ωB97X-D3(BJ), in PySCF.", "cross_section": "The binary-encounter-Bethe (BEB) model of Kim and Rudd (Phys. Rev. A 50, 3954), a formula with no fitted constant, on the binding and kinetic energies of Hartree–Fock orbitals from PySCF 2.15.1. Those are in def2-TZVP. The level with the largest share (95%) of the orbital that ωB97X-D3(BJ)'s ion lacks is moved to ωB97M-V's vertical ionisation energy, as is any that lies above that, and the others keep Hartree–Fock's energies, which are often too deep. The rates depend strongly on those levels, so they're rougher than the peak. It's the total over all the ions that a collision gives, but leaves out excitation followed by autoionisation. Orbitals of like energies are listed together. Atoms beyond Ne have that basis uncontracted, and SBKJC core potentials, after Huo and Kim (Chem. Phys. Lett. 319, 576). Ionisation from those cores is left out.", "on_G₀W₀'s_levels": "The same sum, on ωB97X-D3(BJ)'s orbitals in that basis, with their binding energies from PySCF's G₀W₀ (density-fitted, by analytic continuation), and with no level moved. Each estimates a band of the photoelectron spectrum, without spin–orbit coupling, though beyond about 20 eV a real band often breaks up into satellites. Levels that DFT puts deeper than 40 eV only keep DFT's energies, and are marked so. A level's make-up is Löwdin's, in the free atoms' orbitals.", "dipole_and_polarisability": "ωB97M-V without its VV10 term, in PySCF, with all electrons in x2c-TZVPPall and diffuse functions. The polarisability is the electronic part alone, from the dipole in small static fields."}, "checks_against_measurements": ["On 1 measured peak cross section of a transition metal's compound, BEB on Hartree–Fock's levels is off by 0.30 Å² (2.0%), but that is too few to judge. BEB on G₀W₀'s levels is off by 9.7%.", "The rates, and the cross sections away from the peak, aren't checked.", "On 23 measured first photoelectron bands of transition metals' compounds (mostly closed shells), G₀W₀ is off by a mean of 0.25 eV (2.6%) and at most 0.7 eV, which passes the limit of 5% that was set beforehand. Their deeper levels aren't checked.", "On 16 measured polarisabilities (of hydrides, halides, three metallocenes and OsO4), ωB97M-V is off by a mean of 0.31 Å³ (3.6%), which passes the limit of 6% that was set beforehand, as do its trends. It had no case like this one, so this counts as unchecked."], "doubts": ["Some of these results are doubtful; see the notes after them."], "vertical_ionisation_energy_eV": {"ωB97M-V": 9.53, "PBE0-D3(BJ)": 9.2, "r²SCAN-D4": 9.01, "B2GP-PLYP-D3(BJ)": 9.46, "CCSD(T)": 9.53}, "Hartree–Fock_orbitals_[binding_eV,kinetic_eV,electrons]": [[10.9, 43.1, 6, "moved to the ionisation energy"], [11.4, 26.5, 2], [14.3, 25.9, 6], [14.9, 24.4, 10], [24.7, 33.3, 8], [51.4, 66.4, 6], [81.8, 37.6, 2], [304.4, 435.9, 8]], "BEB_cross_section_Å²": {"10 eV": 0.168, "12 eV": 0.989, "15 eV": 2.51, "20 eV": 6.52, "30 eV": 11.8, "50 eV": 15.8, "70 eV": 16.6, "100 eV": 16.0, "200 eV": 12.6, "500 eV": 7.34, "1000 eV": 4.44}, "its_peak": {"eV": 72, "Å²": 16.6}, "BEB_rate_coefficient_for_Maxwellian_electrons_m³_per_s": {"kT = 2 eV": {"value": 4.9e-16, "with_the_methods'_highest_and_lowest_ionisation_energies": [4.9e-16, 6.6e-16]}, "kT = 3 eV": {"value": 3.8e-15, "with_the_methods'_highest_and_lowest_ionisation_energies": [3.8e-15, 4.5e-15]}, "kT = 5 eV": {"value": 2.4e-14, "with_the_methods'_highest_and_lowest_ionisation_energies": [2.4e-14, 2.6e-14]}, "kT = 10 eV": {"value": 1.2e-13, "with_the_methods'_highest_and_lowest_ionisation_energies": [1.2e-13, 1.3e-13]}}, "on_G₀W₀'s_levels": {"G₀W₀_levels_[binding_eV,kinetic_eV,electrons,make-up]": [[9.6, 48.4, 6, "64% C 2p, 27% Ti 3d"], [10.4, 27.1, 2, "78% C 2p"], [13.4, 26.6, 6, "58% C 2p, 40% H 1s"], [13.9, 25.2, 10, "57% C 2p, 37% H 1s"], [21.5, 34.2, 8, "52% C 2s, 40% H 1s"], [44.0, 65.3, 6, "98% Ti 3p", "DFT's"], [69.3, 37.0, 2, "95% Ti 3s", "DFT's"], [278.6, 435.5, 8, "99% C 1s", "DFT's"]], "BEB_cross_section_Å²": {"10 eV": 0.116, "12 eV": 1.02, "15 eV": 3.04, "20 eV": 7.3, "30 eV": 13.0, "50 eV": 17.2, "70 eV": 18.0, "100 eV": 17.3, "200 eV": 13.6, "500 eV": 7.89, "1000 eV": 4.77}, "its_peak": {"eV": 70, "Å²": 18.0}, "BEB_rate_coefficient_for_Maxwellian_electrons_m³_per_s": {"kT = 2 eV": 5.3e-16, "kT = 3 eV": 4.2e-15, "kT = 5 eV": 2.6e-14, "kT = 10 eV": 1.3e-13}, "agreement": "Its first level, at 9.63 eV, is 1% above ωB97M-V's vertical ionisation energy. Its peak is 8% above that on Hartree–Fock's levels, and its rate at kT = 3 eV is 10% above theirs."}, "in_ωB97M-V": {"dipole_moment_D": 0.01, "mean_polarisability_Å³": 14.5}, "atoms_in_ωB97X-D3(BJ)_Å": "Ti 0.000 0.000 0.000; C -1.448 0.604 1.335; H -1.271 0.148 2.326; H -1.432 1.703 1.446; H -2.449 0.300 0.981; C 1.649 1.223 0.182; H 1.474 2.182 -0.337; H 1.856 1.431 1.247; H 2.536 0.738 -0.262; C 0.549 -1.944 0.406; H 1.303 -1.968 1.213; H 0.981 -2.417 -0.494; H -0.330 -2.533 0.727; C -0.731 0.125 -1.922; H 0.099 0.251 -2.640; H -1.286 -0.794 -2.183; H -1.415 0.988 -2.018", "notes_on_the_results": {"doubts": ["In B2GP-PLYP-D3(BJ), TiMe4⁺ at the neutral's structure slid away from the electronic state that it started in."]}, "run_times": ["ωB97X-D3(BJ) relaxations of a neutral species, with its vibrations, and its single points in four functionals and with spin–orbit coupling, and its ions at that structure, its Hartree–Fock orbitals and its dipole in small fields, in PySCF (17 atoms): 867 s on 8 vCPUs (AMD EPYC).", "ωB97X-D3(BJ) single points of a neutral and its cation, with the neutral's Hartree–Fock orbitals and G0W0 levels, in PySCF (17 atoms): 143 s on 4 vCPUs (Intel Xeon)."]}